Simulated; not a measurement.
{"fragment": "SiI", "formula": "SiI", "face": "Mo(111)", "about": "Part of a network of reactions for the thermal atomic layer deposition of Mo on itself. The slab was cut from the crystal at rev-vdW-DF2's lattice (a = 3.149 Å), and is 9.7 Å thick, with its lowest 50% of atoms held. In rev-vdW-DF2 its surface energy is 8% above that of the lowest face that was tried, (110). In rev-vdW-DF2's tests of this slab with Cl, CO and an adatom, a finer k-mesh than the energies' moved an energy of adsorption by up to 0.03 eV (1.5%), a wider cell (where the site was the same) by 0.010 eV (0.6%), and more held layers by 0.06 eV (3.7%), where the percentages are of those energies' mean size.", "method": "Plane-wave PAW DFT. rev-vdW-DF2 made the structures and vibrations, from starts that learned potentials proposed, and r²SCAN+rVV10, optB88-vdW and RPBE are single points on those structures. optB88-vdW is close kin to rev-vdW-DF2, so their agreement shows little, and RPBE has no dispersion, so it binds large fragments too weakly. A star marks what is adsorbed. Each fragment is alone in its cell on a clean face, where a film that grows is crowded and rough. Energies are electronic, with no zero-point energy unless they say so. The slab is Mo84, with its lowest 42 atoms held, in a cell of 1.20 nm² by 25 Å, with a dipole correction. Its k-mesh is 2×2 shifted for structures and 3×3 shifted for energies, which are extrapolated from a Gaussian smearing of 0.2 eV. Each energy had a search for lower electronic states. rev-vdW-DF2's also tested for a magnet, and the other methods have spin only where it found one. Free molecules and solids were relaxed in rev-vdW-DF2 too, in cells and meshes of their own, and each method has one cutoff for them and the slab. Atoms count as bonded within 1.22 times the sum of their covalent radii plus 0.1 Å, and hollows of different stacking aren't told apart. Wavenumbers are with the slab held still, so by the reduced mass the stretch of a bond to one of its atoms is too low, by up to about half where that atom is much the lighter.", "search": "The learned potential PET-MAD relaxed 40 starts, which were made by docking it at random sites. Another learned potential relaxed 48 more starts. DFT relaxed 2 of the proposed structures.", "known_errors": ["Against 9 binding energies of H, O and small molecules on Ru, Rh and Ir, derived from measurements, the mean absolute error was 0.33 eV (29% of the mean size) in rev-vdW-DF2, 0.49 (43%) in r²SCAN+rVV10, 0.33 (29%) in optB88-vdW and 0.29 (25%) in RPBE. In rev-vdW-DF2, all of them were too strong. RPBE's error is mostly that of NH₃ and two alkanes, which it binds too weakly or not at all. In rev-vdW-DF2, 7 differences between them of over 0.2 eV (0.61 on average) were 25% off, and 100% had the right sign. So rev-vdW-DF2 missed our pass mark (0.2 eV and 25%, with differences under 50% off and 85% right in sign). Trends between faces are barely tested. No measured case had a halogen, a precursor or a large ligand, or was on Mo or a compound.", "A random 75 early fragments were searched again, about three times as hard and from another seed. In rev-vdW-DF2 that found a state over 0.1 eV lower (3% of a mean formation energy) in 6 of them, by at most 0.8 eV. The larger ones among them had had about 50 to 65 starts on PET-MAD, where later ones have 112."], "first_starts_that_became_something_else_on_PET-MAD": {"I* + Si*": 40}, "outcome": "No minimum was found in which it stays whole. In rev-vdW-DF2 the lowest of its starts relaxed to I* + Si*.", "run_times": ["a search for a fragment's poses with the learned potential PET-MAD (86 atoms): 151 s on 16 vCPUs (AMD EPYC).", "relaxations with a learned potential, and not DFT (86 atoms): 6 s on one shared H100.", "rev-vdW-DF2 relaxation of a slab, 3 runs (84 to 86 atoms): 71 to 213 s each on 16 vCPUs (Intel Xeon).", "rev-vdW-DF2 single point on a slab, with a search for lower electronic states, 2 runs (84 atoms): 55 to 929 s each on 16 vCPUs (AMD EPYC, Intel Xeon).", "r²SCAN+rVV10 single point on a slab, with a search for lower electronic states (84 atoms): 183 s on 16 vCPUs (AMD EPYC).", "optB88-vdW single point on a slab, with a search for lower electronic states (84 atoms): 81 s on 16 vCPUs (Intel Xeon).", "RPBE single point on a slab, with a search for lower electronic states (84 atoms): 168 s on 16 vCPUs (Intel Xeon)."]}